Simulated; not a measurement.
{"formula": "LaTe3", "space_group": "Cmcm", "property": "formation and cohesive energy", "units": {"formation energy": "eV per atom", "cohesive energy": "eV per atom"}, "notes": ["These energies are for 0 K, without zero-point motion, and without spin–orbit coupling unless their method names it.", "The starting structure is a calculated one from the Materials Project, with 8 atoms in the primitive cell.", "A method without structure_from relaxed the crystal itself. Its time sums all of its runs on this crystal, with any search of magnetic orders. A method with structure_from starts from that ground state, whose runs its time leaves out, and so does one with relaxed_again_from, which then relaxes the crystal by its own method. Runs on elements and free atoms, which many crystals share, are mostly left out too. Machines differ, so like runs' times can differ severalfold. K-points are counted before symmetry."], "caution": "Some of these results are doubtful; see the notes after them.", "calculated": {"the local density approximation": [{"method": "LDA", "program": "our DFT code", "notes": ["Its PAW files were made for PBE, and in tests two programs' LDA formation energies typically differed by 0.01 eV per atom, and by 0.02 in oxides."], "values": {"formation energy": -1.097}, "vCPU_hours": 0.19, "longest_run": "Our DFT code, LDA relaxation (8 atoms, 144 k-points, 7 steps): 31 s on 4 vCPUs (AMD EPYC)"}], "GGAs": [{"method": "AM05", "program": "VASP 6.6.1", "values": {"formation energy": -1.083}}, {"method": "BLYP", "program": "our DFT code", "caution": "Some of these results are doubtful; see the notes after them.", "values": {"formation energy": -1.057}, "vCPU_hours": 0.78, "longest_run": "Our DFT code, BLYP relaxation (8 atoms, 144 k-points, 26 steps): 2.4 min on 4 vCPUs (AMD EPYC)", "notes_on_the_results": {"notes": ["Its layers, chains or molecules are all but unbound in this functional, so its volume probably depends on where the relaxation stopped."]}}, {"method": "PBE", "program": "our DFT code", "values": {"formation energy": -1.073}, "vCPU_hours": 0.22, "longest_run": "Our DFT code, PBE relaxation (8 atoms, 144 k-points, 9 steps): 42 s on 4 vCPUs (AMD EPYC)"}, {"method": "PBEsol", "program": "our DFT code", "values": {"formation energy": -1.088}, "vCPU_hours": 0.2, "longest_run": "Our DFT code, PBEsol relaxation (8 atoms, 144 k-points, 7 steps): 26 s on 4 vCPUs (AMD EPYC)"}, {"method": "revPBE", "program": "our DFT code", "caution": "Some of these results are doubtful; see the notes after them.", "values": {"formation energy": -1.075}, "vCPU_hours": 0.64, "longest_run": "Our DFT code, revPBE relaxation (8 atoms, 432 k-points, 14 steps): 89 s on 16 vCPUs (AMD EPYC)", "notes_on_the_results": {"notes": ["Its layers, chains or molecules are all but unbound in this functional, so its volume probably depends on where the relaxation stopped."]}}, {"method": "RPBE", "program": "our DFT code", "caution": "Some of these results are doubtful; see the notes after them.", "values": {"formation energy": -1.053}, "vCPU_hours": 0.35, "longest_run": "Our DFT code, RPBE relaxation (8 atoms, 144 k-points, 11 steps): 56 s on 4 vCPUs (AMD EPYC)"}], "GGAs with dispersion forces": [{"method": "BEEF-vdW", "program": "VASP 6.6.1", "values": {"formation energy": -1.064}}, {"method": "optB86b-vdW", "program": "VASP 6.6.1", "values": {"formation energy": -1.105}}, {"method": "optB88-vdW", "program": "VASP 6.6.1", "values": {"formation energy": -1.11}}, {"method": "PBE+D3", "program": "our DFT code", "values": {"formation energy": -1.102}, "vCPU_hours": 0.2, "longest_run": "Our DFT code, PBE+D3 relaxation (8 atoms, 144 k-points, 7 steps): 30 s on 4 vCPUs (AMD EPYC)"}, {"method": "rev-vdW-DF2", "program": "VASP 6.6.1", "values": {"formation energy": -1.1}}, {"method": "revPBE+D3", "program": "our DFT code", "values": {"formation energy": -1.115}, "vCPU_hours": 0.2, "longest_run": "Our DFT code, revPBE+D3 relaxation (8 atoms, 144 k-points, 7 steps): 22 s on 4 vCPUs (AMD EPYC)"}, {"method": "rVV10", "program": "VASP 6.6.1", "values": {"formation energy": -1.047}}, {"method": "vdW-DF-cx", "program": "VASP 6.6.1", "values": {"formation energy": -1.107}}, {"method": "vdW-DF2", "program": "VASP 6.6.1", "values": {"formation energy": -1.053}}, {"method": "vdW-DF3-opt2", "program": "VASP 6.6.1", "values": {"formation energy": -1.101}}], "meta-GGAs": [{"method": "LAK", "program": "VASP 6.6.1", "values": {"formation energy": -1.101}, "notes_on_the_results": {"notes": ["Its formation energy is from double hcp La (space group P6_3/mmc, antiferromagnetic in LAK, unlike the real metal) and trigonal Te (space group P3_121)."]}}, {"method": "MS2", "program": "VASP 6.6.1", "values": {"formation energy": -1.16}}, {"method": "revTPSS", "program": "VASP 6.6.1", "notes": ["In our tests this functional took one or more elements, which it isn't run on, to energies that seem too low by over 0.1 eV per atom. A compound could do the same."], "values": {"formation energy": -1.153}}, {"method": "r²SCAN", "program": "our DFT code", "values": {"formation energy": -1.239, "cohesive energy": 3.92}, "vCPU_hours": 0.34, "longest_run": "Our DFT code, r²SCAN relaxation (8 atoms, 495 k-points, 7 steps): 24 s on 16 vCPUs (AMD EPYC)"}, {"method": "r²SCAN", "program": "VASP 6.6.1", "values": {"formation energy": -1.242, "cohesive energy": 3.92}}, {"method": "r²SCAN+D3", "program": "our DFT code", "values": {"formation energy": -1.256}, "vCPU_hours": 0.37, "longest_run": "Our DFT code, r²SCAN+D3 relaxation (8 atoms, 495 k-points, 7 steps): 43 s on 16 vCPUs (Intel Xeon)"}, {"method": "r²SCAN+D4", "program": "our DFT code", "values": {"formation energy": -1.253}, "vCPU_hours": 0.3, "longest_run": "Our DFT code, r²SCAN+D4 relaxation (8 atoms, 336 k-points, 7 steps): 22 s on 16 vCPUs (Intel Xeon)"}, {"method": "r²SCAN+rVV10", "program": "our DFT code", "values": {"formation energy": -1.253, "cohesive energy": 4.19}, "vCPU_hours": 0.36, "longest_run": "Our DFT code, r²SCAN+rVV10 relaxation (8 atoms, 495 k-points, 7 steps): 30 s on 16 vCPUs (Intel Xeon)"}, {"method": "SCAN", "program": "VASP 6.6.1", "values": {"formation energy": -1.214}}, {"method": "r²SCAN+rVV10, corrected for spin–orbit coupling", "program": "our DFT code", "structure_from": "r²SCAN+rVV10", "spin_orbit_shift_from": {"formation energy": "r²SCAN+rVV10+SOC in our DFT code"}, "values": {"formation energy": -1.251}, "vCPU_hours": 0.08, "longest_run": "Our DFT code, r²SCAN+rVV10+SOC single point with density of states (8 atoms, 100 k-points, 800-point k-mesh for the density of states): 18 s on 16 vCPUs (AMD EPYC)"}, {"method": "r²SCAN, corrected for spin–orbit coupling", "program": "our DFT code", "structure_from": "r²SCAN", "spin_orbit_shift_from": {"formation energy": "r²SCAN+SOC in our DFT code"}, "values": {"formation energy": -1.236}, "vCPU_hours": 0.19, "longest_run": "Our DFT code, r²SCAN+SOC single point with density of states (8 atoms, 100 k-points, 800-point k-mesh for the density of states): 43 s on 16 vCPUs (Intel Xeon)"}], "hybrid functionals": [{"method": "B3LYP", "program": "our DFT code", "caution": "Some of these results are doubtful; see the notes after them.", "values": {"formation energy": -1.158}, "vCPU_hours": 15, "longest_run": "Our DFT code, B3LYP relaxation (8 atoms, 60 k-points, 15 steps): 38 min on 16 vCPUs (AMD EPYC)", "notes_on_the_results": {"notes": ["Its layers, chains or molecules are all but unbound in this functional, so its volume probably depends on where the relaxation stopped."]}}, {"method": "HSE06+D3", "program": "our DFT code", "values": {"formation energy": -1.282}, "vCPU_hours": 2.2, "longest_run": "Our DFT code, HSE06+D3 relaxation (8 atoms, 60 k-points, 6 steps): 7.3 min on 16 vCPUs (AMD EPYC)"}, {"method": "HSEsol", "program": "our DFT code", "values": {"formation energy": -1.242}, "vCPU_hours": 3.3, "longest_run": "Our DFT code, HSEsol relaxation (8 atoms, 60 k-points, 6 steps): 12 min on 16 vCPUs (Intel Xeon)"}, {"method": "PBE0", "program": "our DFT code", "values": {"formation energy": -1.234}, "vCPU_hours": 2.6, "longest_run": "Our DFT code, PBE0 relaxation (8 atoms, 60 k-points, 5 steps): 8.7 min on 16 vCPUs (AMD EPYC)"}, {"method": "r²SCAN0", "program": "our DFT code", "values": {"formation energy": -1.326}, "vCPU_hours": 2.1, "longest_run": "Our DFT code, r²SCAN0 relaxation (8 atoms, 60 k-points, 5 steps): 6.8 min on 16 vCPUs (AMD EPYC)"}, {"method": "r²SCANh", "program": "our DFT code", "values": {"formation energy": -1.276}, "vCPU_hours": 3.2, "longest_run": "Our DFT code, r²SCANh relaxation (8 atoms, 60 k-points, 5 steps): 11 min on 16 vCPUs (Intel Xeon)"}]}, "without_a_value": [{"methods": ["OFR2 in VASP"], "why": "Our set-up doesn't run it."}], "notes_on_the_results": {"notes_on_several_methods": [{"methods": ["BLYP", "revPBE", "RPBE", "B3LYP"], "note": "Its relaxation moved far from the starting structure, so its bonding may differ from the real crystal's."}]}}